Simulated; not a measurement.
{"formula": "BaCuB2O5", "space_group": "C2", "property": "relaxed structure and ground state", "method": {"name": "r²SCAN+D4", "program": "dft", "in_general": "The crystal is relaxed with density functional theory in a plane-wave PAW code, using r²SCAN+D4, with spin. That is r²SCAN, a meta-GGA functional, with the D4 correction for dispersion forces. DFT starts from a learned potential's guess (PET-MAD or PET-OMat) where that lies near the starting structure, and from the starting structure too where the guess goes far. A few collinear magnetic orders are tried wherever a moment survives, and the relaxation keeps the starting symmetry unless such an order lowers it. All this is at 0 K, for perfectly ordered crystals, without zero-point energy, spin–orbit coupling or a Hubbard U. D4 adds an attraction between pairs of atoms, whose strength goes by their elements, their numbers of neighbours and their estimated charges, and a term for triples. For many elements the pairs' strength can change abruptly with the number of neighbours, which put steps of up to 40 meV per atom in the energies of their measured crystals as we scaled the cells. Such steps turned up with Be, Na, Mg, K, Ca, Cr, Mn, Fe, Co, Ni, Rb, Sr, Tc, Ru, Pd, In, Sn, Cs, Ba, Eu, Re, Os, Tl and Pb, though seldom with some of them. Smaller ones, of up to about 7 meV per atom, also turned up with some of the other elements, most often Mo and W."}, "notes": ["The dispersion term of r²SCAN+D4 can change abruptly with an atom's number of neighbours. As we scaled measured crystals' cells, this put steps of up to 10 meV per atom in the energies of some with Ba. We didn't check this crystal or its elements' references for such a step. One could make its cell and energy wrong."], "caution": "Some of these results are doubtful; see the notes after them.", "structure": {"cell": {"a": 6.473, "b": 9.147, "c": 3.981, "beta": 96.15}, "sites": [["Ba", "2a", 0, 0, 0], ["Cu", "2b", 0, 0.5898, 0.5], ["B", "4c", 0.1793, 0.3043, 0.4041], ["O", "2b", 0, 0.2341, 0.5], ["O", "4c", 0.1865, 0.7246, 0.758], ["O", "4c", 0.2151, 0.4485, 0.4703]], "relaxed_in": "r²SCAN+D4", "starting_structure": "a measured one from the Crystallography Open Database", "before_relaxation": {"space_group": "C2", "cell": {"a": 6.485, "b": 9.165, "c": 3.971, "beta": 96.14}, "sites": [["Ba", "2a", 0, 0, 0], ["Cu", "2b", 0, 0.5898, 0.5], ["B", "4c", 0.1792, 0.3087, 0.4], ["O", "2b", 0, 0.238, 0.5], ["O", "4c", 0.1868, 0.7279, 0.757], ["O", "4c", 0.2137, 0.4529, 0.465]]}}, "values": {"volume_Å3_per_atom": 13.02, "density_g_per_cm3": 4.29, "formation_energy_eV_per_atom": -2.422, "band_gap_eV": 1.59, "least_direct_gap_eV": 1.92, "magnetic_order": "ferromagnetic", "net_spin_moment_μB_per_formula_unit": 1.0, "largest_atomic_spin_moment_μB": 0.67}, "measured": ["Measured at an unlisted temperature: a = 6.485 Å, b = 9.165 Å, c = 3.971 Å and β = 96.14° (Smith and Keszler, Journal of Solid State Chemistry, 1997; COD 1510883). The relaxed volume is 0.1% smaller. In the measured cell, the relaxed fractional coordinates put every atom within 0.03 Å of its measured place."], "notes_on_the_results": {"notes": ["Relaxed BaCuB₂O₅: space group C2, 9 atoms in the primitive cell, 13.02 Å³ per atom, 4.29 g/cm³", "Neighbours: Ba has 10 O at 2.69 to 3.00 Å. Cu has 4 O (2 at 1.91 and 2 at 1.94 Å) [CuO₄, with angles of 93, 95, 101 and 144°]. B has 3 O (1 at 1.35, 1 at 1.36 and 1 at 1.41 Å). O1 has 2 B at 1.41 Å (126° apart) and 2 Ba at 2.92 Å. O2 has 1 B at 1.35 Å, 1 Cu at 1.94 Å (B–O–Cu 119°) and 2 Ba at 2.97 and 3.00 Å. O3 has 1 B at 1.36 Å, 1 Cu at 1.91 Å (B–O–Cu 124°) and 2 Ba at 2.69 and 2.81 Å. The shortest Ba–B distance is 3.29 Å, Ba–Cu 3.71 Å, Ba–Ba 3.98 Å and Cu–Cu 3.98 Å.", "Formation energy: −2.422 eV per atom, from bcc Ba (space group Im-3m), fcc Cu (space group Fm-3m), α-rhombohedral B (space group R-3m) and O₂ molecules.", "Magnetism: undecided, since the lowest states are too close to rank with confidence. One has opposed spins and no net moment, and the results here are for another, which is ferromagnetic, with a net moment of 1.00 μB per formula unit (μ₀M = 0.099 T). The moments within atomic spheres, whose radii are about 0.4 of each atom's shortest bond and so grow with it, are Cu 0.67, O2 0.05, O3 0.07 μB.", "No state is clearly lower than this one, of those found from nine collinear starts. On the structure relaxed from parallel spins, rougher runs with fewer k-points give the states these energies in meV per Cu, by the share of Cu–Cu pairs that are opposed: all at 3.98 Å, none at 5.60 Å and all at 6.67 Å, −0.3; parallel, 0; all at 3.98 Å, half at 5.60 Å and half at 6.67 Å, +0.9; half at 3.98 Å, half at 5.60 Å and none at 6.67 Å, +0.9. With the full k-points, and relaxed only where that promised a gain, the best other state lies 0.3 meV per Cu lower. That is within these runs' error, and here parallel spins are shown. The gap depends on the order: in r²SCAN+D4 and on the same k-points, the other state, with opposed spins and no net moment, has a gap that is 0.06 eV wider. The list leaves out further states, from +1.1 up.", "Band gap (r²SCAN+D4): 1.59 eV, from the top of the valence bands at the zone-boundary point k = (0, 1, 0) in the majority spin to the bottom of the conduction bands at a point near k = (0.28, 0, 0.08) in the other. The least direct gap within one spin is 1.92 eV, at Γ. Here k is in the reciprocal axes of the conventional cell."]}, "run_times": {"this_calculation": ["r²SCAN+D4 single point, 9 runs: from 8 s (9 atoms, 54 k-points, light settings) to 55 s (18 atoms, 32 k-points, spin-polarised, light settings) on 4 vCPUs (Intel Xeon), summing to 4.1 min.", "r²SCAN+D4 single point, 5 runs (spin-polarised): from 13 s (36 atoms, 16 k-points, light settings) to 24 s (18 atoms, 160 k-points) on 16 vCPUs (AMD EPYC), summing to 91 s.", "r²SCAN+D4 relaxation (9 atoms, 80 k-points, spin-polarised, 8 steps): 20 s on 16 vCPUs (AMD EPYC).", "r²SCAN+D4 single point with band energies, 3 runs (9 atoms, 320 k-points, spin-polarised): from 17 s (bands at 160 k-points) to 31 s (bands at 20 k-points) on 16 vCPUs, summing to 73 s.", "Together these used 65 vCPU-minutes."]}}